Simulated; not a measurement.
{"formula": "La2RhSi2", "space_group": "C2/m", "property": "relaxed structure and formation energy", "method": {"name": "r²SCAN", "program": "dft", "known_error": "On alloys and other crystals with few anions or none in our tests, it missed measured formation enthalpies by 0.05 eV per atom and volumes by 1.5% on average. Its competing phases and elements may have used any of our builds. Put on one zero, their energies agreed within 0.13 meV per atom in nine of ten, but about one magnetic run in fifty ended in another state."}, "notes": ["The hull is built from a list of measured and predicted phases of these elements, in the same method. Most of those were relaxed by a learned potential and then loosely by DFT, which in a few left the potential's cell as it was.", "In our tests the cohesive energies of 22 transition metals missed by 0.4 eV per atom on average, and a compound carries its elements' errors in proportion.", "The states at the Fermi level are averaged over about 0.1 eV.", "A label such as La1 counts that element's sites, in the structure's order.", "The formation energy is relative to double hcp La, fcc Rh and diamond Si.", "r²SCAN can give a metal moments that are too large, or that the real one lacks, and can choose the wrong order."], "values": {"formation_energy_eV_per_atom": -0.9, "energy_above_hull_meV_per_atom": 57, "cohesive_energy_eV_per_atom": 5.43, "band_gap_eV": 0.0, "states_at_fermi_level_per_eV_per_atom": 0.48, "unenhanced_sommerfeld_coefficient_mJ_per_K2_per_mol_of_atoms": 1.14, "density_g_per_cm3": 6.32, "volume_Å3_per_atom": 22.96, "magnetic_order": "antiferromagnetic", "kind_of_order_is_decided_in_this_method": true, "net_moment_μB_per_formula_unit": 0.0, "dimensions_of_bonding": 3, "is_polar": false, "nearest_neighbours_Å": {"Rh–Si": 2.36, "La–Si": 2.98}, "neighbours": {"La1": "6 Si (5 at 2.98 to 3.16 and 1 at 3.69 Å), 2 Rh at 3.51 Å and 6 La at 3.76 to 3.90 Å", "La2": "7 Si at 3.07 to 3.54 Å, 4 Rh (1 at 3.24, 2 at 3.25 and 1 at 3.54 Å) and 4 La (1 at 3.47, 1 at 3.88 and 2 at 3.90 Å)", "Rh": "4 Si (1 at 2.36, 2 at 2.41 and 1 at 2.56 Å), 2 Rh at 3.10 Å and 6 La at 3.24 to 3.54 Å", "Si1": "3 Rh (1 at 2.36 and 2 at 2.41 Å) and 5 La (1 at 2.98, 2 at 3.20 and 2 at 3.37 Å) [1 more La at 3.54 Å]", "Si2": "1 Rh at 2.56 Å, 1 Si at 2.61 Å (Rh–Si–Si 127°) and 7 La (6 at 3.07 to 3.16 and 1 at 3.69 Å)"}, "lowest_mixture_of_other_formulas": [{"formula": "LaRhSi", "space_group": "P2_13", "share_of_atoms": 0.48, "formation_energy_eV_per_atom": -1.054, "structure_is_from": "the Materials Project"}, {"formula": "La4Si3", "space_group": "I-43d", "share_of_atoms": 0.28, "formation_energy_eV_per_atom": -0.762, "structure_is_by_analogy": true}, {"formula": "La2RhSi3", "space_group": "P6/mmm", "share_of_atoms": 0.24, "formation_energy_eV_per_atom": -0.989, "structure_is_from": "the Materials Project"}], "energy_above_that_mixture_meV_per_atom": 57}, "structure": {"cell": {"a": 11.82, "b": 4.276, "c": 11.259, "beta": 126.21}, "sites": [["La", "4i", 0.0879, 0, 0.4044], ["La", "4i", 0.3366, 0, 0.8313], ["Rh", "4i", 0.3394, 0, 0.1205], ["Si", "4i", 0.0978, 0, 0.9242], ["Si", "4i", 0.3798, 0, 0.3705]], "relaxed_in": "r²SCAN", "before_relaxation": {"source": "a calculated one from the Alexandria database", "space_group": "C2/m", "cell": {"a": 10.988, "b": 4.415, "c": 10.533, "beta": 120.16}, "sites": [["La", "4i", 0.0776, 0, 0.3868], ["La", "4i", 0.3246, 0, 0.8121], ["Rh", "4i", 0.343, 0, 0.1135], ["Si", "4i", 0.0866, 0, 0.9439], ["Si", "4i", 0.3806, 0, 0.3801]]}}, "notes_on_the_results": {"notes": ["DFT reaches this structure both by itself and after a learned potential has taken the relaxation's first steps. No distortion of lower symmetry was looked for, except any that an order of spins or orbitals brings, so the crystal may be unstable against one.", "Another structure of this formula, one from Alexandria in space group C2/m too but with its atoms arranged differently, lies 18 meV per atom below the crystal. That structure has a formation energy of −0.918 eV per atom and 23.4 Å³ per atom, and is listed with 10 atoms in its primitive cell. On its own mesh of k-points, that structure's gap is zero in r²SCAN."]}, "run_times": {"relaxation_and_ground_state": ["The learned potential PET-MAD, first guess at the structure, which DFT may not use (10 atoms): 11 s on 4 vCPUs (AMD EPYC).", "r²SCAN single point, 3 runs (10 atoms): from 15 s (160 k-points, light settings) to 26 s (48 k-points, spin-polarised) on 4 vCPUs (Intel Xeon), summing to 61 s.", "r²SCAN single point, 22 runs (spin-polarised): from 8 s (10 atoms, 160 k-points, light settings) to 59 s (20 atoms, 80 k-points, light settings) on 16 vCPUs, summing to 12 min.", "r²SCAN relaxation, 4 runs (10 atoms): from 13 s (80 k-points, 5 steps) to 59 s (200 k-points, spin-polarised, 6 steps) on 16 vCPUs (Intel Xeon), summing to 2.3 min.", "r²SCAN single point with band energies (20 atoms, 225 k-points, bands at 168 k-points, spin-polarised): 2.8 min on 16 vCPUs (Intel Xeon).", "Together these used 4.8 vCPU-hours."]}}